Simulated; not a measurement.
{"formula": "LiSr2CoN2", "space_group": "P4_2/mnm", "property": "orbital make-up of the electronic states", "method": {"name": "r²SCAN, with Löwdin's projections of the states", "program": "our DFT code", "known_error": "In our tests on 61 crystals, our DFT code and VASP agreed within 0.05 eV on a centre and 1 point on a share nine times in ten, but another choice of orbitals often changes a share by 10 to 60% of itself, and typically moves a centre by 0.1 eV, or by 0.3 for an early metal's d and 0.7 for a metal's p."}, "notes": ["Our DFT code projects the states on free atoms' orbitals, made orthogonal by Löwdin's method, and our own script averages over energy, so counts and shares are approximate.", "A shell's centre is the mean energy of the middle 80% of its filled states, over all its element's atoms, and its marks are the means around their 10% and 90% points. Its count includes its share of the bonds, so a formally empty shell has one too.", "What a shell has below the lowest energy that is counted, as in the 2s bands of N, O and F, is left out, so its count can be short.", "Energies are from the valence-band top, and states are counted down to −12 eV. A shell may have gaps between its marks, so its centre is a mean and needn't be a level. Weight in a distant band can pull a mark far out, and the centre too.", "The shares of the highest filled and the lowest empty state are means over any states that are degenerate with them. Those within 0.3 eV can differ, since a flatter band nearby can outweigh that state.", "The rest of the states lies in shells that aren't named, such as most elements' outer s, or in no orbital, as between the atoms. Most metals' empty p shells aren't projected on, so their neighbours' counts and shares take in part of that weight.", "The empty d shell of Sr is projected on for the shares, and not for the counts.", "The d shell of Sr is wide enough to take in part of the neighbours' states, so its weight in the filled states can be too high.", "The remaining notes are on the crystal's structure and ground state.", "r²SCAN can choose the wrong magnetic order, or give one to a crystal that really has none."], "caution": "The crystal's structure or ground state is in some doubt; see the notes after the results.", "structure": {"cell": {"a": 5.381, "c": 7.329}, "sites": [["Li", "2a", 0, 0, 0], ["Sr", "4d", 0, 0.5, 0.25], ["Co", "2b", 0, 0, 0.5], ["N", "4f", 0.2644, 0.2644, 0]], "relaxed_in": "r²SCAN", "starting_structure": "a calculated one from the Materials Project"}, "values": {"filled_shells": {"Co 3d": {"electrons_per_atom": 7.6, "centre_eV": -1.73, "lower_mark_eV": -4.2, "upper_mark_eV": -0.2}, "N 2p": {"electrons_per_atom": 4.7, "centre_eV": -2.5, "lower_mark_eV": -4.2, "upper_mark_eV": -1.0}}, "shares_within_0.3_eV_of_the_valence_band_top_percent": {"Co 3d": 86, "Sr 4d": 7, "N 2p": 3, "the rest": 3}, "shares_within_0.3_eV_of_the_conduction_band_bottom_percent": {"Sr 4d": 83, "Co 3d": 5, "N 2p": 4, "the rest": 9}, "shares_of_the_highest_filled_state_percent": {"Co 3d": 92, "Sr 4d": 2, "N 2p": 1, "the rest": 5}, "shares_of_the_lowest_empty_state_percent": {"Sr 4d": 93, "N 2p": 2, "the rest": 4}, "other_spins_edge_below_the_valence_band_top_eV": 0.15, "other_spins_edge_above_the_conduction_band_bottom_eV": 0.12, "top_and_bottom_have_opposite_spins": false}, "ground_state": {"method": "r²SCAN", "program": "our DFT code", "energy_above_hull_meV_per_atom": 0, "magnetic_order": "ferromagnetic"}, "notes_on_the_results": {"notes": ["The remaining notes are on the crystal's structure and ground state.", "Without a U, the gap in r²SCAN of a compound with moments on an open d shell can be several times too narrow."]}, "run_times": {"this_property": ["Our DFT code, r²SCAN single point with density of states, 2 runs (12 atoms, 144 k-points, 968-point k-mesh for the density of states, spin-polarised): 27 s each on 16 vCPUs (AMD EPYC).", "Of these, the runs added for the analysis of the shells (methods run: r²SCAN) used 7.2 vCPU-minutes.", "Of these, the runs added for the analysis of the band edges (methods run: r²SCAN) used 7.2 vCPU-minutes.", "A calculation may also rest on runs that weren't added for it."]}}